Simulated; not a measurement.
{"step": "Rh(acac)2* + O* → Rh(CH3C(O)CHC(CH2)O)(acac)* + OH*", "abbreviations": {"acac": "acetylacetonate, C5H7O2"}, "face": "Rh(111)", "about": "Part of a network of reactions for the thermal atomic layer deposition of Rh on itself. The slab was cut from the crystal at rev-vdW-DF2's lattice (a = 3.811 Å), and is 6.6 Å thick, with its lowest 50% of atoms held. In rev-vdW-DF2's tests of this slab with Cl, CO and an adatom, a finer k-mesh than the energies' moved an energy of adsorption by up to 0.01 eV (0.6%), a wider cell (where the site was the same) by 0.04 eV (2.1%), and more held layers by 0.06 eV (3.0%), where the percentages are of those energies' mean size. The clean slab has no moment in rev-vdW-DF2, but r²SCAN+rVV10 has a magnetic state that is 3 meV an atom lower, which isn't used.", "method": "Plane-wave PAW DFT in our DFT code. rev-vdW-DF2 made the structures and vibrations, from starts that learned potentials proposed, and r²SCAN+rVV10, optB88-vdW and RPBE are single points on those structures. optB88-vdW is close kin to rev-vdW-DF2, so their agreement shows little, and RPBE has no dispersion, so it binds large fragments too weakly. A star marks what is adsorbed. Each fragment is alone in its cell on a clean face, where a film that grows is crowded and rough. Energies are electronic, with no zero-point energy unless they say so. The slab is Rh100, with its lowest 50 atoms held, in a cell of 1.57 nm² by 25 Å, with a dipole correction. Its k-mesh is 2×2 shifted for structures and 3×3 for energies, which are extrapolated from a Gaussian smearing of 0.2 eV. Each energy had a search for lower electronic states. rev-vdW-DF2's also tested for a magnet, and the other methods have spin only where it found one. Wavenumbers are with the slab held still, so by the reduced mass the stretch of a bond to one of its atoms is too low, by up to about half where that atom is much the lighter. Reactants and products are each at their lowest found, and apart, from runs that aren't among those timed here. Atoms count as bonded within 1.22 times the sum of their covalent radii plus 0.1 Å, and hollows of different stacking aren't told apart.", "search": "The learned potential PET-MAD began 18 scans and 40 guesses with the bonds half made, and refined the lowest, which it also tried at 24 other places. Another learned potential climbed from 32 copies of the lowest tops. DFT tried 4 of the lowest paths, and a lower one may exist. Moves between sites and conformers are taken to be faster than the step. One calculator jumped between all these structures, which is the likely cause of any warning on its trajectory's energy.", "known_errors": ["Against 15 barriers of small molecules on Ru, Rh, Ir and NiAl, derived from measurements (three are those of functionals that match molecular beams, one of them RPBE), the mean absolute error was 0.41 eV (46% of the mean size) in rev-vdW-DF2, 0.50 (55%) in r²SCAN+rVV10, 0.35 (39%) in optB88-vdW and 0.16 (18%) in RPBE. On average rev-vdW-DF2 put the 7 from the gas 0.56 eV (77%) too low, the 5 splittings on the surface 0.29 eV (31%) too low and the 3 recombinations 0.28 eV (22%) too high. In rev-vdW-DF2, 29 differences between them of over 0.2 eV (0.87 on average) were 58% off, and 86% had the right sign. So rev-vdW-DF2 missed our pass mark (0.2 eV and 25%, with differences under 50% off and 85% right in sign). RPBE met it. Trends between faces are barely tested. No measured case had a halogen, a precursor or a large ligand, or was on Mo or a silicide.", "In all 26 whole reactions that were checked against tabulated enthalpies (of metal halides, carbonyls and RuO₄), all four methods put the way from the gaseous precursor to the film too far uphill, by a mean 1.6 to 1.9 eV a molecule (47% to 57% of the mean size). Their spread doesn't show this error, and how it's shared among the steps is unknown.", "A random 162 steps were searched again on PET-MAD alone, about three times as hard and from another seed. In rev-vdW-DF2 its top was over 0.1 eV lower (about 14% of a typical barrier) in 24, and that much higher in 11. Only 10 of the lower ones were converged saddles that lead to the products, and those were at most 0.5 eV lower.", "As a test of the program alone, VASP made r²SCAN+rVV10 single points on the same structures for 1099 steps of smaller fragments without spin. Its barriers differed from our DFT code's by a mean 0.004 eV (0.6% of their mean size), and by at most 0.03."], "outcome": "The top is a saddle that was converged on DFT's forces, with a negative curvature along its mode. DFT relaxations from its two sides gave the structures before and after it. Those could stop at 0.05 eV/Å, so either may be a shelf and no true minimum.", "top_above_the_reactants_eV": {"rev-vdW-DF2": 1.0, "r²SCAN+rVV10": 1.01, "optB88-vdW": 0.98, "RPBE": 0.98, "range": "0.03 eV, 3% of their mean size (0.03 eV without RPBE)"}, "reaction_energy_eV": {"rev-vdW-DF2": -0.13, "r²SCAN+rVV10": -0.24, "optB88-vdW": -0.1, "RPBE": 0.01, "range": "0.25 eV, 208% of their mean size (0.14 eV without RPBE)", "signs": "too near zero to tell"}, "rates": {"about": "By transition-state theory, at kT/h over the highest in free energy of the top and the two sides, with no tunnelling, diffusion or count of equivalent paths. Where two fragments meet, a constant is per site, and is to be multiplied by both coverages. The adsorbate's atoms vibrate harmonically on a rigid slab, with imaginary modes and those under 50 cm⁻¹ raised to that, which understates the entropy of what is loosely bound.", "°C": [200, 300, 400], "forward": {"rev-vdW-DF2_zero_point_change_to_the_top_eV": -0.13, "rev-vdW-DF2_prefactor_over_the_top_at_300_°C_per_s": "8.6e+12", "log10_rate_constant_per_s": {"rev-vdW-DF2": [3.7, 5.3, 6.5], "r²SCAN+rVV10": [3.6, 5.3, 6.4], "optB88-vdW": [3.8, 5.4, 6.6], "RPBE": [3.8, 5.4, 6.6], "range": [0.2, 0.1, 0.2], "range_without_RPBE": [0.2, 0.1, 0.2]}}, "backward": {"rev-vdW-DF2_zero_point_change_to_the_top_eV": -0.11, "rev-vdW-DF2_prefactor_over_the_top_at_300_°C_per_s": "4.4e+12", "log10_rate_constant_per_s": {"rev-vdW-DF2": [1.8, 3.7, 5.0], "r²SCAN+rVV10": [0.5, 2.6, 4.1], "optB88-vdW": [2.2, 4.1, 5.3], "RPBE": [3.5, 5.1, 6.2], "range": [3.0, 2.5, 2.1], "range_without_RPBE": [1.7, 1.5, 1.2]}}}, "in_rev-vdW-DF2": {"apart": {"Rh(acac)2*": "Rh to 2 Rh; C to 1 Rh (×5); O to 1 Rh (×3)", "O*": "O to 3 Rh", "Rh(CH3C(O)CHC(CH2)O)(acac)*": "Rh to 3 Rh; C to 1 Rh (×6); O to 1 Rh (×3)", "OH*": "O to 3 Rh"}, "along_the_path": {"before": {"eV_against_the_top_on_the_structures_mesh": -0.93, "parting_C11–H12_Å": 1.09, "forming_H12–O30_Å": 2.49, "bonded": "Rh to 2 Rh; C to 1 Rh (×5); O to 1 Rh (×3); O to 3 Rh"}, "top": {"eV_against_the_top_on_the_structures_mesh": 0.0, "parting_C11–H12_Å": 1.43, "forming_H12–O30_Å": 1.17, "bonded": "Rh to 3 Rh; C to 1 Rh (×4); O to 1 Rh (×3); O to 3 Rh"}, "after": {"eV_against_the_top_on_the_structures_mesh": -0.12, "parting_C11–H12_Å": 1.95, "forming_H12–O30_Å": 1.0, "bonded": "Rh to 3 Rh; C to 1 Rh (×4); O to 1 Rh (×3); O to 3 Rh"}}, "at_the_top": {"bonds_to_the_slab_Å": {"Rh1–Rh(s)": [2.56, 2.9, 3.12], "C6–Rh(s)": [2.27], "O7–Rh(s)": [2.14], "C8–Rh(s)": [2.19], "O15–Rh(s)": [2.28], "C20–Rh(s)": [2.27], "O21–Rh(s)": [2.29], "C22–Rh(s)": [2.2], "O30–Rh(s)": [2.08, 2.09, 2.09]}, "own_bonds_Å": {"C2–C6": 1.51, "Rh1–O7": 2.06, "C6–O7": 1.36, "C6–C8": 1.44, "C8–C10": 1.46, "C10–C11": 1.4, "Rh1–O15": 2.05, "C10–O15": 1.33, "C16–C20": 1.51, "Rh1–O21": 2.04, "C20–O21": 1.35, "C20–C22": 1.44, "C22–C24": 1.45, "C24–C25": 1.51, "Rh1–O29": 1.98, "C24–O29": 1.28, "H12–O30": 1.17}, "bader_charge_e": -1.15, "bader_charges_e": {"Rh1": 0.88, "C2": 0.02, "C6": 0.51, "O7": -1.01, "C8": -0.08, "C10": 0.63, "C11": -0.15, "O15": -1.05, "C16": 0.02, "C20": 0.55, "O21": -1.0, "C22": -0.09, "C24": 0.74, "C25": 0.01, "O29": -1.05, "O30": -0.93}, "work_function_eV": {"clean": 5.42, "with_it": 4.29}, "d_band_centre_of_the_bonded_atoms_when_clean_eV": -1.77, "largest_move_of_a_slab_atom_Å": 0.32, "wavenumbers_cm-1": "1030i 52 65 80 103 117 136 146 153 164 169 187 200 216 218 231 240 249 250 262 281 285 300 310 330 346 361 387 404 436 446 460 500 553 560 585 600 615 632 665 689 814 818 854 870 895 896 918 967 983 985 990 993 995 1003 1107 1129 1151 1183 1198 1240 1259 1284 1322 1339 1341 1347 1379 1382 1393 1398 1408 1415 1418 1425 1449 1506 2840 2881 2919 2922 2936 2995 3018 3023 3029 3032 3038 3044 3124", "structure_Å": "Rh1 0.00 0.00 2.29; C2 -4.23 -0.46 2.85; H3 -4.03 -0.14 3.89; H4 -4.63 0.43 2.32; H5 -4.99 -1.25 2.85; C6 -2.93 -0.93 2.25; O7 -2.05 0.11 2.12; C8 -2.54 -2.30 2.43; H9 -3.31 -2.93 2.89; C10 -1.17 -2.71 2.76; C11 -0.91 -3.87 3.51; H12 -0.61 -4.75 2.41; H13 0.06 -3.93 3.99; H14 -1.75 -4.36 4.02; O15 -0.13 -2.04 2.30; C16 1.21 4.06 2.88; H17 2.15 4.62 2.79; H18 0.39 4.63 2.41; H19 0.96 3.95 3.95; C20 1.33 2.67 2.29; O21 0.14 2.03 2.24; C22 2.61 2.01 2.36; H23 3.44 2.66 2.65; C24 2.83 0.62 2.71; C25 4.16 0.22 3.29; H26 4.35 -0.84 3.09; H27 4.97 0.83 2.88; H28 4.11 0.36 4.38; O29 1.89 -0.25 2.82; O30 -0.38 -5.25 1.39; Rh(s) -0.34 -2.14 0.04; Rh(s) -1.77 0.24 0.01; Rh(s) 0.98 0.16 -0.07; Rh(s) -3.06 -2.11 0.31; Rh(s) 2.30 2.52 0.24; Rh(s) -0.40 2.54 0.07; Rh(s) 1.00 -4.48 0.03; Rh(s) -1.75 -4.49 0.01; Rh(s) -0.39 -6.85 0.05"}}, "notes": ["Whatever has over nine atoms other than H is in a wider cell than the rest. Each energy is taken against its own cell's clean slab."], "run_times": ["a search for a fragment's poses with the learned potential PET-MAD (129 atoms): 599 s on 16 vCPUs (AMD EPYC).", "a search for a step's saddles with the learned potential PET-MAD (130 atoms): 1,841 s on 16 vCPUs (AMD EPYC).", "rev-vdW-DF2 search for a saddle and its ends in our DFT code, with the learned potential PET-MAD choosing the steps, 2 runs (130 atoms): 1,277 to 9,840 s each on 16 vCPUs (AMD EPYC).", "rev-vdW-DF2 relaxation of a slab in our DFT code (100 atoms): 59 s on 16 vCPUs (AMD EPYC).", "rev-vdW-DF2 single point on a slab in our DFT code, with a search for lower electronic states, 3 runs (100 to 130 atoms): 37 to 1,239 s each on 16 vCPUs (AMD EPYC).", "r²SCAN+rVV10 single point on a slab in our DFT code, with a search for lower electronic states, 2 runs (100 to 130 atoms): 352 to 566 s each on 16 vCPUs (AMD EPYC).", "optB88-vdW single point on a slab in our DFT code, with a search for lower electronic states, 2 runs (100 to 130 atoms): 75 to 231 s each on 16 vCPUs (AMD EPYC).", "RPBE single point on a slab in our DFT code, with a search for lower electronic states, 2 runs (100 to 130 atoms): 57 to 143 s each on 16 vCPUs (AMD EPYC).", "searches for saddles and their ends with a learned potential, and not DFT (130 atoms): 21 s on one shared H100.", "rev-vdW-DF2 force constants of an adsorbate by finite differences in our DFT code, 5 runs (130 atoms): 1,468 to 2,121 s each on 16 vCPUs (AMD EPYC)."]}